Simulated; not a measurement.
{"formula": "Ag3NbTe2Se2", "space_group": "Cmm2", "property": "Pockels effect", "method": {"name": "r²SCAN perturbation theory for χ⁽²⁾, the Raman tensors and the Born charges, and r²SCAN+rVV10 finite displacements for the vibrations at Γ, in a clamped cell at 0 K and at low optical frequency", "program": "The DFT code, with our own scripts for combining those by Veithen, Gonze and Ghosez's formula", "known_error": "In our tests on three crystals whose gaps in r²SCAN are under 1.5 eV, CdSe's r was 0.9 times the measured one, GaAs's 1.4 times, and CuCl's had the wrong sign."}, "notes": ["r is in Voigt's notation, with x, y and z along a, b and c. Symmetry gives the entries that aren't listed, and all change sign in the inverted crystal.", "Each largest value is over all polarisations of the light and directions of the field. The field's sense, which isn't given, is the one that makes r positive, and its parts' signs follow that.", "A field E changes the refractive index n by −n³rE/2.", "The values leave out spin–orbit coupling.", "The remaining notes are on the crystal's structure and ground state.", "r²SCAN+rVV10 puts Cu's and Ag's filled d levels too high, so such a compound's gap is typically 0.6 to 1.1 eV too narrow, and can close."], "structure": {"cell": {"a": 8.57, "b": 9.068, "c": 6.213}, "sites": [["Ag", "2a", 0, 0, 0], ["Ag", "4c", 0.25, 0.25, 0.4936], ["Nb", "2a", 0, 0, 0.499], ["Te", "4d", 0.2607, 0, 0.2481], ["Se", "4e", 0, 0.2218, 0.7291]], "relaxed_in": "r²SCAN+rVV10", "starting_structure": "a calculated one, made by putting other elements into a structure from the Materials Project or the Crystallography Open Database and relaxing it with the learned potential PET-OMat"}, "values": {"largest_r_pm_per_V": 1.17, "largest_n3r_pm_per_V": 18.9, "largest_n3r_over_the_permittivity_along_the_field_pm_per_V": 2.71, "of_the_largest_r": {"light_polarised": "at θ = 43° from z and φ = 0° from x", "field": "at θ = 82° from z and φ = 180° from x", "electrons_part_pm_per_V": 1.27, "ions_part_pm_per_V": -0.1, "clamped_permittivity_along_the_field": 6.98, "vibrations_that_give_most": [{"frequency_cm-1": 118, "part_pm_per_V": -0.19, "kinetic_energy": "62% on Ag, 20% on Te and 18% on Nb"}, {"frequency_cm-1": 235, "part_pm_per_V": 0.18, "kinetic_energy": "69% on Nb and 23% on Te"}, {"frequency_cm-1": 89, "part_pm_per_V": -0.11, "kinetic_energy": "57% on Ag and 35% on Te"}]}, "r_pm_per_V": {"r51": 1.16, "r33": -0.59, "r13": 0.31, "r23": -0.18, "r42": 0.05}, "electrons_parts_pm_per_V": {"r51": 1.29, "r33": -1.05, "r13": 1.21, "r23": -0.24, "r42": -0.25}, "ions_parts_pm_per_V": {"r51": -0.13, "r33": 0.46, "r13": -0.9, "r23": 0.06, "r42": 0.3}, "refractive_indices_for_light_polarised": {"along a": 2.567, "along b": 2.528, "along c": 2.491}}, "ground_state": {"method": "r²SCAN+rVV10", "program": "dft", "energy_above_hull_meV_per_atom": 75, "magnetic_order": "none"}, "notes_on_the_results": {"notes": ["The electrons' response keeps r²SCAN's own gap, which is about 1.2 eV on its k-mesh, though a mesh can miss the band edges. The cell is clamped, as above its acoustic resonances, so the part that a piezoelectric strain adds is left out.", "The product n³r is largest for about the same light and field as r.", "The ratio of n³r to the clamped permittivity along the field is largest for about the same light and field as r."]}, "run_times": {"this_property": ["r²SCAN DFPT Raman tensors and χ⁽²⁾ with their ground state (8 atoms, 4×4×4 k-mesh, 6×6×6 k-mesh for the density and further k-points of its own for the field's response): 2.0 min on 16 vCPUs (AMD EPYC).", "r²SCAN+rVV10 finite-difference Γ-point phonons with their ground state (8 atoms, 72 k-points): 57 s on 16 vCPUs (AMD EPYC).", "r²SCAN DFPT permittivity and Born charges with their ground state (8 atoms, 72 k-points, further k-points of its own for the field's response): 80 s on 4 vCPUs (Intel Xeon Platinum 8488C).", "Together these used 53 vCPU-minutes."]}}